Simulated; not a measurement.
{"formula": "Sc3AlC", "space_group": "Pm-3m", "property": "shifts of the vibrations at Γ with pressure", "method": {"name": "harmonic modes at Γ, from force constants by perturbation theory in r²SCAN, in cells with 2% less and more volume, with the shape and atoms relaxed", "program": "Our DFT code, with our own scripts for the modes and their slopes", "known_error": "In our only test on a metal, Sb, the slope was nearly twice the measured one, while in 14 insulators without moments, half of 62 measured slopes, all under 10 cm⁻¹ per GPa, were met within 0.4."}, "notes": ["A Grüneisen parameter is −d ln ν/d ln V, and a slope is that times the frequency over the bulk modulus, both at zero pressure and 0 K.", "In our tests on 20 non-magnetic metals in r²SCAN, 1.5 times the k-points along each axis changed the highest line's Grüneisen parameter by 3% or less in 18, and by 10 and 14% in the other two.", "In our tests, two codes' Grüneisen parameters differed by up to 0.15 for lines above 170 cm⁻¹, and mostly by up to 0.4 for those from 90 to 150, and none under 90 was compared.", "The k-points can move a metal's low modes far: in our tests a denser mesh raised one by half in one metal, and made a large imaginary one real in another."], "caution": "Some of these results are doubtful; see the notes after them.", "values": {"highest_mode_slope_cm-1_per_GPa": 6.7, "highest_mode_gruneisen_parameter": 1.51, "least_gruneisen_parameter_of_modes_from_50_cm-1": 0.6, "modes": [{"frequency_cm-1": 193, "symmetry": "T2u", "allowed_in": "neither Raman nor infrared", "gruneisen_parameter": 0.6, "slope_cm-1_per_GPa": 1.1, "kinetic_energy_and_motion": "Sc 100%"}, {"frequency_cm-1": 224, "symmetry": "T1u", "allowed_in": "infrared", "gruneisen_parameter": 1.83, "slope_cm-1_per_GPa": 3.9, "kinetic_energy_and_motion": "Al 84%, Sc 16%"}, {"frequency_cm-1": 284, "symmetry": "T1u", "allowed_in": "infrared", "gruneisen_parameter": 0.99, "slope_cm-1_per_GPa": 2.6, "kinetic_energy_and_motion": "Sc 95%"}, {"frequency_cm-1": 469, "symmetry": "T1u", "allowed_in": "infrared", "gruneisen_parameter": 1.51, "slope_cm-1_per_GPa": 6.7, "kinetic_energy_and_motion": "C 88%; stretches Sc–C"}], "bulk_modulus_GPa": 106}, "structure": {"cell": {"a": 4.502}, "sites": [["Sc", "3c", 0, 0.5, 0.5], ["Al", "1a", 0, 0, 0], ["C", "1b", 0.5, 0.5, 0.5]], "relaxed_in": "r²SCAN", "starting_structure": "a calculated one from the Materials Project"}, "ground_state": {"method": "r²SCAN", "program": "our DFT code", "energy_above_hull_meV_per_atom": 0, "magnetic_order": "none"}, "repeats": [{"of": "the vibrations' shifts with pressure", "report": ["The three cells' force constants were calculated again, by displacements in VASP with r²SCAN, which gives a Grüneisen parameter of 0.58 at 193 cm⁻¹ and 1.41 at 470 cm⁻¹. The strained cells and the bulk modulus are the first calculation's, and weren't repeated. The k-mesh is finer than the first calculation's, so a difference may come from the mesh as well as from the program."]}], "notes_on_the_results": {"notes": ["If it's really a metal, free electrons largely hide the infrared lines.", "A separate calculation of its harmonic spectrum, by frozen waves, found no imaginary mode at its own wavevectors."]}, "run_times": {"this_property": ["Our DFT code, r²SCAN relaxation in a fixed cell, 3 runs (5 atoms, 11×11×11 k-mesh, 1 step): 8 to 9 s each on 4 vCPUs (AMD EPYC), summing to 25 s.", "Our DFT code, r²SCAN DFPT Γ-point phonons with their ground state, 3 runs (5 atoms, 11×11×11 k-mesh): 81 to 90 s each on 16 vCPUs (AMD EPYC), summing to 4.3 min.", "Together these used 70 vCPU-minutes."]}}